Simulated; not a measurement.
{"formula": "Sr2CaO3", "space_group": "P-3m1", "property": "point defect", "of": {"defect": "O vacancy", "site": ["O", "2d", "1/3", "2/3", 0.8459]}, "method": {"name": "DD-RSH-CAM supercell at one k-point, with the atoms held where r²SCAN left them after a search in PBEsol, and corrected for its size", "program": "VASP 6.6.1, with our DFT code for the band gap and the permittivities, and pydefect 0.10.1 for the correction", "known_error": "Seven anion vacancies' levels were 0.2 eV from measured ones on average."}, "notes": ["In our tests on nine oxides of Zn, Cd or main-group metals, DD-RSH-CAM's gap was always wider than the measured one, by 0.7 eV on average. So this gap may be too wide, and levels may lie nearer one edge or both than is given.", "The remaining notes are on the crystal's structure and ground state.", "The gap in r²SCAN is typically 20 to 30% too narrow, by our tests."], "caution": "Some of these results are doubtful; see the notes after them.", "structure": {"cell": {"a": 3.561, "c": 8.746}, "sites": [["Sr", "2d", "1/3", "2/3", 0.327], ["Ca", "1a", 0, 0, 0], ["O", "1b", 0, 0, 0.5], ["O", "2d", "1/3", "2/3", 0.8459]], "relaxed_in": "r²SCAN", "starting_structure": "a calculated one from the Open Quantum Materials Database"}, "values": {"host_band_gap_eV": 6.49, "stable_charges": [2, 1, 0], "further_charges_may_be_stable": true, "transition_levels": [{"charges": "+2/+1", "above_valence_band_eV": 3.22, "below_conduction_band_eV": 3.27}, {"charges": "+1/0", "above_valence_band_eV": 4.89, "below_conduction_band_eV": 1.6}]}, "ground_state": {"method": "r²SCAN", "program": "our DFT code", "energy_above_hull_meV_per_atom": 25, "magnetic_order": "none"}, "notes_on_the_results": {"notes": ["Charges from +2 to 0 were calculated, in a supercell of 54 atoms whose images lie 10.7 Å apart. There, at one mean-value k-point, away from Γ, VASP relaxed six defect structures with PBEsol, and then, with r²SCAN, the best at each charge that the defect held. A relaxation stops, often at its first step in the second functional, once it is predicted to gain under 4 meV more in the first or 8 meV in the second, and that gain is counted. One that runs out of steps may have up to 50 meV left. The size correction (after Kumagai and Oba) uses a static permittivity of 16.2 to 16.4 by axis. Of two sites it is on the one that is lowest at a charge of +2, by 0.14 eV in PBEsol. Its other charges were started only there, and on another site its levels may differ.", "VASP then ran DD-RSH-CAM on three of the defect's structures and on the perfect cell, with the atoms held. Those are the states that were stable in r²SCAN or might become so, and the hybrid hasn't tested any other charge. The valence-band top is the perfect cell's highest level, moved by r²SCAN's step from its k-point to the true top, and the gap of 6.5 eV is DD-RSH-CAM's by our DFT code. DD-RSH-CAM's share of exact exchange falls from 100% at short range to 28% at long range, which is the inverse of the crystal's electronic permittivity, and is half way between at 0.3 Å.", "As the Fermi level rises through the gap, the defect's charge goes from +2 to +1, then 0. (+2/+1) lies 3.22 eV above the valence-band top and 3.27 eV below the conduction-band bottom. (+1/0) lies 4.89 eV above the valence-band top and 1.60 eV below the conduction-band bottom. No negative state was found to be stable in the gap.", "Counting from the valence-band top, the study from r²SCAN's energies, in HSE06's gap of 4.9 eV, has (+2/+1) at 2.26 eV; (+1/0) at 3.95 eV. That puts (+2/+1) 2.61 eV and (+1/0) 0.92 eV below HSE06's conduction-band bottom.", "At a charge of +2, its 3 nearest Ca (at first 2.46 Å away) move about 0.2 Å outwards, and its 3 nearest Sr (at first 2.55 Å away) move about 0.15 Å outwards. At a charge of +1, with one unpaired electron and 65% of the atoms' spin on three Sr and three Ca, its 3 nearest Ca (at first 2.46 Å away) move about 0.15 Å outwards, and its 3 nearest Sr (at first 2.55 Å away) move about 0.1 Å outwards. At a charge of 0, its 3 nearest Ca (at first 2.46 Å away) move about 0.05 Å outwards, and its 3 nearest Sr (at first 2.55 Å away) move about 0.05 Å outwards.", "No run was made at a negative charge, since the search stops where PBEsol shows no level of the defect's own for more electrons, so such a state isn't ruled out."]}, "run_times": {"this_property": ["Our DFT code, r²SCAN DFPT permittivity and Born charges with their ground state (6 atoms, 144 k-points, further k-points of its own for the field's response): 14 s on 4 vCPUs (AMD EPYC).", "Our DFT code, RPA@r²SCAN dielectric matrix at one q-point with its ground state (6 atoms, 9 k-points, 862 empty bands, 150 eV screening cutoff): 11 s on 4 vCPUs (Intel Xeon).", "Our DFT code, DD-RSH-CAM single point (6 atoms, 81 k-points): 13 s on 16 vCPUs (AMD EPYC).", "Our DFT code, DD-RSH-CAM's screened stand-in single point with band energies (6 atoms, 81 k-points, bands at 1 k-point): 17 s on 16 vCPUs (AMD EPYC).", "Our DFT code, r²SCAN single point (6 atoms, 144 k-points): 5 s on 4 vCPUs (AMD EPYC).", "Our DFT code, HSE06 single point with band energies (6 atoms, 81 k-points, bands at 1 k-point): 13 s on 16 vCPUs (AMD EPYC).", "Our DFT code, r²SCAN single point with band energies (6 atoms, 243 k-points, bands at 4 k-points): 5 s on 4 vCPUs (AMD EPYC).", "Our DFT code, r²SCAN DFPT Γ-point phonons, permittivity and Born charges with their ground state (6 atoms, 144 k-points, further k-points of its own for the field's response): 26 s on 4 vCPUs (AMD EPYC).", "pydefect, finite-size charge corrections, 8 runs: 2 to 3 s each on 4 vCPUs (AMD EPYC), summing to 18 s.", "Its runs, timed or not, include those on the perfect crystal, and the semilocal search for the defect's structures."]}}